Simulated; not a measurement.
{"series": "Ions by the loss of Br from MF2Br2, in the gas", "what_changes": "the central atom, M", "about": "These values are gathered from the members' own records, and the series may have further members that aren't given here. A pair of members is compared in the methods that have both. The methods disagree on it if two put it in opposite orders, each by more than any stated margin, and it's otherwise too close to tell if one is within that margin. Signs are counted likewise. A percentage is null where the mean size is within the margin. Agreement between methods doesn't show that they're right.", "quantities": [{"quantity": "the threshold at 0 K of dissociative attachment, with the electron on what is lost, in eV", "methods_and_checks": ["A threshold is the least energy that an electron has to bring for the parts at rest, with no barrier or resonance calculated, and a negative one means that the step gives out energy. Single points in PySCF, in a triple-zeta basis with diffuse functions (quadruple zeta for CCSD(T)), on ωB97X-D3(BJ) structures, with a shared spin–orbit shift and, unless the value is vertical, zero-point energy. A member may never have been made. Each ion has the lowest form that any start reached. Other isomers weren't searched for, and may lie lower. Thresholds of attachment aren't checked against measurements."], "members": [{"member": "e⁻ + CF2Br2 → CF2Br + Br⁻", "ωB97M-V": -0.52, "PBE0-D3(BJ)": -0.6, "r²SCAN-D4": -0.69, "B2GP-PLYP-D3(BJ)": -0.59, "CCSD(T)": -0.54}, {"member": "e⁻ + SiF2Br2 → SiF2Br + Br⁻", "ωB97M-V": 0.85, "PBE0-D3(BJ)": 0.74, "r²SCAN-D4": 0.68, "B2GP-PLYP-D3(BJ)": 0.79, "CCSD(T)": 0.83}, {"member": "e⁻ + GeF2Br2 → GeF2Br + Br⁻", "ωB97M-V": -0.06, "PBE0-D3(BJ)": -0.03, "r²SCAN-D4": -0.09, "B2GP-PLYP-D3(BJ)": 0.04, "CCSD(T)": 0.06}, {"member": "e⁻ + SnF2Br2 → SnF2Br + Br⁻", "ωB97M-V": -0.29, "PBE0-D3(BJ)": -0.28, "r²SCAN-D4": -0.35, "B2GP-PLYP-D3(BJ)": -0.24, "CCSD(T)": -0.2}], "agreement": {"margin": 0.05, "all methods": {"on_each_member's_sign": {"agree": 3, "disagree": 1}, "on_each_pair's_order": {"agree": 6, "disagree": 0}}, "PBE0-D3(BJ) against ωB97M-V": {"on_each_member's_sign": {"agree": 3, "disagree": 0, "too_close_to_tell": 1}, "on_each_pair's_order": {"agree": 6, "disagree": 0}, "mean_difference": -0.0375, "mean_absolute_difference_as_percent_of_the_mean_size": 13.4, "mean_absolute_difference_in_changes_between_members_as_percent_of_their_mean_size": 11.8}, "r²SCAN-D4 against ωB97M-V": {"on_each_member's_sign": {"agree": 4, "disagree": 0}, "on_each_pair's_order": {"agree": 6, "disagree": 0}, "mean_difference": -0.107, "mean_absolute_difference_as_percent_of_the_mean_size": 25.0, "mean_absolute_difference_in_changes_between_members_as_percent_of_their_mean_size": 12.2}, "B2GP-PLYP-D3(BJ) against ωB97M-V": {"on_each_member's_sign": {"agree": 3, "disagree": 0, "too_close_to_tell": 1}, "on_each_pair's_order": {"agree": 6, "disagree": 0}, "mean_difference": 0.005, "mean_absolute_difference_as_percent_of_the_mean_size": 16.3, "mean_absolute_difference_in_changes_between_members_as_percent_of_their_mean_size": 14.3}, "CCSD(T) against ωB97M-V": {"on_each_member's_sign": {"agree": 3, "disagree": 1}, "on_each_pair's_order": {"agree": 6, "disagree": 0}, "mean_difference": 0.0425, "mean_absolute_difference_as_percent_of_the_mean_size": 14.5, "mean_absolute_difference_in_changes_between_members_as_percent_of_their_mean_size": 12.2}}}, {"quantity": "the threshold at 0 K of dissociative ionisation, in eV", "methods_and_checks": ["A threshold is the least energy that an electron has to bring for the parts at rest, with no barrier or resonance calculated, and a negative one means that the step gives out energy. Single points in PySCF, in a triple-zeta basis with diffuse functions (quadruple zeta for CCSD(T)), on ωB97X-D3(BJ) structures, with a shared spin–orbit shift and, unless the value is vertical, zero-point energy. A member may never have been made. Each ion has the lowest form that any start reached. Other isomers weren't searched for, and may lie lower. The check that follows covers only the members that are marked as within it. On 16 measured thresholds of dissociative ionisation (of halomethanes, three hydrides and three carbonyls), ωB97M-V is off by a mean of 0.25 eV (2.1%), which passes the limit of 3% that was set beforehand, as do its trends."], "members": [{"member": "e⁻ + CF2Br2 → CF2Br⁺ + Br + 2 e⁻", "note": "It's within the check.", "ωB97M-V": 10.97, "PBE0-D3(BJ)": 11.07, "r²SCAN-D4": 11.07, "B2GP-PLYP-D3(BJ)": 11.0, "CCSD(T)": 11.08}, {"member": "e⁻ + SiF2Br2 → SiF2Br⁺ + Br + 2 e⁻", "ωB97M-V": 12.38, "PBE0-D3(BJ)": 12.5, "r²SCAN-D4": 12.53, "B2GP-PLYP-D3(BJ)": 12.39, "CCSD(T)": 12.44}, {"member": "e⁻ + GeF2Br2 → GeF2Br⁺ + Br + 2 e⁻", "ωB97M-V": 12.36, "PBE0-D3(BJ)": 12.46, "r²SCAN-D4": 12.52, "B2GP-PLYP-D3(BJ)": 12.42, "CCSD(T)": 12.43}, {"member": "e⁻ + SnF2Br2 → SnF2Br⁺ + Br + 2 e⁻", "ωB97M-V": 12.23, "PBE0-D3(BJ)": 12.29, "r²SCAN-D4": 12.35, "B2GP-PLYP-D3(BJ)": 12.29, "CCSD(T)": 12.31}], "agreement": {"margin": 0.05, "all methods": {"on_each_member's_sign": {"agree": 4, "disagree": 0}, "on_each_pair's_order": {"agree": 5, "disagree": 0, "too_close_to_tell": 1}}, "PBE0-D3(BJ) against ωB97M-V": {"on_each_member's_sign": {"agree": 4, "disagree": 0}, "on_each_pair's_order": {"agree": 5, "disagree": 0, "too_close_to_tell": 1}, "mean_difference": 0.095, "mean_absolute_difference_as_percent_of_the_mean_size": 0.8, "mean_absolute_difference_in_changes_between_members_as_percent_of_their_mean_size": 4.1}, "r²SCAN-D4 against ωB97M-V": {"on_each_member's_sign": {"agree": 4, "disagree": 0}, "on_each_pair's_order": {"agree": 5, "disagree": 0, "too_close_to_tell": 1}, "mean_difference": 0.132, "mean_absolute_difference_as_percent_of_the_mean_size": 1.1, "mean_absolute_difference_in_changes_between_members_as_percent_of_their_mean_size": 4.8}, "B2GP-PLYP-D3(BJ) against ωB97M-V": {"on_each_member's_sign": {"agree": 4, "disagree": 0}, "on_each_pair's_order": {"agree": 5, "disagree": 0, "too_close_to_tell": 1}, "mean_difference": 0.04, "mean_absolute_difference_as_percent_of_the_mean_size": 0.3, "mean_absolute_difference_in_changes_between_members_as_percent_of_their_mean_size": 4.1}, "CCSD(T) against ωB97M-V": {"on_each_member's_sign": {"agree": 4, "disagree": 0}, "on_each_pair's_order": {"agree": 5, "disagree": 0, "too_close_to_tell": 1}, "mean_difference": 0.08, "mean_absolute_difference_as_percent_of_the_mean_size": 0.7, "mean_absolute_difference_in_changes_between_members_as_percent_of_their_mean_size": 3.7}}}, {"quantity": "the threshold at 0 K of dissociative attachment, with the electron on what remains, in eV", "methods_and_checks": ["A threshold is the least energy that an electron has to bring for the parts at rest, with no barrier or resonance calculated, and a negative one means that the step gives out energy. Single points in PySCF, in a triple-zeta basis with diffuse functions (quadruple zeta for CCSD(T)), on ωB97X-D3(BJ) structures, with a shared spin–orbit shift and, unless the value is vertical, zero-point energy. A member may never have been made. Each ion has the lowest form that any start reached. Other isomers weren't searched for, and may lie lower. Thresholds of attachment aren't checked against measurements."], "members": [{"member": "e⁻ + CF2Br2 → CF2Br⁻ + Br", "ωB97M-V": 0.38, "PBE0-D3(BJ)": 0.61, "r²SCAN-D4": 0.52, "B2GP-PLYP-D3(BJ)": 0.45, "CCSD(T)": 0.42}, {"member": "e⁻ + SiF2Br2 → SiF2Br⁻ + Br", "ωB97M-V": 1.2, "PBE0-D3(BJ)": 1.36, "r²SCAN-D4": 1.48, "B2GP-PLYP-D3(BJ)": 1.35, "CCSD(T)": 1.33}, {"member": "e⁻ + GeF2Br2 → GeF2Br⁻ + Br", "ωB97M-V": -0.68, "PBE0-D3(BJ)": -0.47, "r²SCAN-D4": -0.44, "B2GP-PLYP-D3(BJ)": -0.5, "CCSD(T)": -0.5}, {"member": "e⁻ + SnF2Br2 → SnF2Br⁻ + Br", "ωB97M-V": -1.15, "PBE0-D3(BJ)": -1.0, "r²SCAN-D4": -0.97, "B2GP-PLYP-D3(BJ)": -1.12, "CCSD(T)": -1.07}], "agreement": {"margin": 0.05, "all methods": {"on_each_member's_sign": {"agree": 4, "disagree": 0}, "on_each_pair's_order": {"agree": 6, "disagree": 0}}, "PBE0-D3(BJ) against ωB97M-V": {"on_each_member's_sign": {"agree": 4, "disagree": 0}, "on_each_pair's_order": {"agree": 6, "disagree": 0}, "mean_difference": 0.188, "mean_absolute_difference_as_percent_of_the_mean_size": 22.0, "mean_absolute_difference_in_changes_between_members_as_percent_of_their_mean_size": 3.6}, "r²SCAN-D4 against ωB97M-V": {"on_each_member's_sign": {"agree": 4, "disagree": 0}, "on_each_pair's_order": {"agree": 6, "disagree": 0}, "mean_difference": 0.21, "mean_absolute_difference_as_percent_of_the_mean_size": 24.6, "mean_absolute_difference_in_changes_between_members_as_percent_of_their_mean_size": 5.9}, "B2GP-PLYP-D3(BJ) against ωB97M-V": {"on_each_member's_sign": {"agree": 4, "disagree": 0}, "on_each_pair's_order": {"agree": 6, "disagree": 0}, "mean_difference": 0.107, "mean_absolute_difference_as_percent_of_the_mean_size": 12.6, "mean_absolute_difference_in_changes_between_members_as_percent_of_their_mean_size": 6.5}, "CCSD(T) against ωB97M-V": {"on_each_member's_sign": {"agree": 4, "disagree": 0}, "on_each_pair's_order": {"agree": 6, "disagree": 0}, "mean_difference": 0.107, "mean_absolute_difference_as_percent_of_the_mean_size": 12.6, "mean_absolute_difference_in_changes_between_members_as_percent_of_their_mean_size": 5.8}}}]}